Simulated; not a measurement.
{"formula": "Mg3PN", "space_group": "P4/mbm", "property": "Seebeck coefficient against doping and temperature", "of": {"carriers": "electrons"}, "method": {"name": "Boltzmann equation at a constant relaxation time, on HSE06's bands with spin–orbit coupling, as our own script fitted them to its levels and r²SCAN's", "program": "The DFT code and BoltzTraP2 26.3.1", "known_error": "In our only tests with gaps over 1 eV in r²SCAN, on three oxides and TiCoSb, whose gaps reach 2.2 eV, it fell short of all 14 measured coefficients, typically by a third."}, "notes": ["BoltzTraP2 interpolated the bands from 148 k-points that symmetry leaves distinct, and misses further points near the edges by about 1 meV.", "Each mass is that of one parabolic band with as many electrons and the same conductivity or Seebeck coefficient.", "The values without an axis are for grains of all orientations side by side.", "While one sign of carrier conducts, the coefficient depends on how the relaxation time changes with energy, and not on its length. The second set of values has scattering in proportion to the density of states, which in doped crystals missed measurements by more, nearly always falling short, and sometimes had the wrong sign.", "Doping only moves the Fermi level in the static crystal's bands, which is crude at 10²¹ per cm³. Phonon drag and polarons are left out, and whether the crystal can be so doped or so heated isn't calculated.", "The remaining notes are on the crystal's structure and ground state.", "The gap in r²SCAN is typically 20 to 30% too narrow, by our tests."], "values": {"net_doping_per_cm3": [1e+18, 1e+19, 1e+20, 1e+21], "seebeck_coefficient_microvolt_per_K": {"300 K": [-423, -233, -84, -31], "600 K": [-525, -330, -157, -61], "900 K": [-593, -396, -214, -88]}, "seebeck_coefficient_with_scattering_by_density_of_states_microvolt_per_K": {"300 K": [-359, -178, -48, -13], "600 K": [-458, -264, -96, -26], "900 K": [-516, -320, -140, -39]}, "seebeck_coefficient_by_axis_microvolt_per_K": {"a": {"300 K": [-436, -243, -88, -33], "600 K": [-536, -340, -165, -65], "900 K": [-604, -408, -224, -93]}, "c": {"300 K": [-414, -225, -80, -28], "600 K": [-516, -321, -149, -56], "900 K": [-582, -386, -204, -82]}}, "conductivity_over_relaxation_time_1e18_per_ohm_m_s": {"300 K": [0.087, 0.86, 8.1, 71], "600 K": [0.082, 0.82, 7.9, 71], "900 K": [0.079, 0.79, 7.7, 70]}, "conductivity_over_relaxation_time_by_axis_1e18_per_ohm_m_s": {"a": {"300 K": [0.055, 0.56, 5.7, 58], "600 K": [0.057, 0.57, 5.7, 58], "900 K": [0.057, 0.57, 5.7, 58]}, "c": {"300 K": [0.15, 1.5, 13, 97], "600 K": [0.13, 1.3, 12, 96], "900 K": [0.12, 1.2, 12, 94]}}, "fermi_level_above_the_conduction_band_bottom_eV": {"300 K": [-0.06, 0.01, 0.13, 0.45], "600 K": [-0.18, -0.05, 0.11, 0.44], "900 K": [-0.32, -0.14, 0.07, 0.43]}, "conductivity_mass_in_electron_masses": {"300 K": [0.32, 0.33, 0.35, 0.4], "600 K": [0.34, 0.34, 0.36, 0.4], "900 K": [0.36, 0.36, 0.37, 0.4]}, "seebeck_mass_in_electron_masses": {"300 K": [0.58, 0.59, 0.63, 1.0], "600 K": [0.64, 0.65, 0.7, 1.0], "900 K": [0.72, 0.73, 0.78, 1.0]}, "highest_power_factor_over_relaxation_time_1e10_W_per_m_K2_s": {"300 K": 6.9, "600 K": 26, "900 K": 54}, "doping_at_that_power_factor_per_cm3": {"300 K": 9e+20, "600 K": 1e+21, "900 K": 1e+21}, "seebeck_coefficient_at_that_power_factor_microvolt_per_K": {"300 K": -32, "600 K": -62, "900 K": -88}, "with_a_coefficient_of_at_least_100_microvolt_per_K": {"highest_power_factor_over_relaxation_time_1e10_W_per_m_K2_s": {"300 K": 6.0, "600 K": 24, "900 K": 53}, "doping_at_that_power_factor_per_cm3": {"300 K": 5e+19, "600 K": 3e+20, "900 K": 7e+20}, "seebeck_coefficient_at_that_power_factor_microvolt_per_K": {"300 K": -124, "600 K": -102, "900 K": -101}}, "gap_of_these_bands_eV": 2.27}, "structure": {"cell": {"a": 5.858, "c": 4.184}, "sites": [["Mg", "2a", 0, 0, 0], ["Mg", "4h", 0.2059, 0.7059, 0.5], ["P", "2d", 0, 0.5, 0], ["N", "2b", 0, 0, 0.5]], "relaxed_in": "r²SCAN", "starting_structure": "a calculated one from the Open Quantum Materials Database"}, "ground_state": {"method": "r²SCAN", "program": "dft", "energy_above_hull_meV_per_atom": 0, "magnetic_order": "none"}, "notes_on_the_results": {"notes": ["The bands are r²SCAN's, corrected by a fit to HSE06's own levels at 41 k-points. Near the edges the fit misses a point that is left out of it by about 2 meV, on average.", "The bands have a gap of 2.27 eV, against a gap of 1.96 eV in r²SCAN with spin–orbit coupling.", "Within 0.3 eV of their bottom, the conduction bands have minima at Γ (one valley), at Γ (one valley, 0.02 eV higher) and at A (one valley, shared by 2 bands, 0.20 eV higher). Valleys with a barrier of under 15 meV between them count as one.", "The highest power factor is sought among the dopings of 10¹⁷ to 10²¹ per cm³ that give the coefficient the carriers' own sign, and leave the Fermi level within 0.5 eV of the gap. At 900 K it is still rising at one of those limits. At 300, 600 and 900 K its coefficient is under 100 μV/K in size, so the carriers' own conduction of heat would leave a poor thermoelectric."]}, "run_times": {"this_property": ["r²SCAN+SOC single point with band energies, 3 runs (10 atoms, 72 k-points): from 9 s (bands at 58 k-points) to 15 s (bands at 42 k-points) on 16 vCPUs (Intel Xeon), summing to 34 s.", "r²SCAN+SOC single point with band energies, 3 runs (10 atoms, 72 k-points): from 15 s (bands at 7 k-points) to 17 s (bands at 11 k-points) on 4 vCPUs (Intel Xeon), summing to 48 s.", "Gaussian-process model of a hybrid's correction to the bands, 3 runs: 1 to 2 s each on 4 vCPUs (AMD EPYC), summing to 5 s.", "HSE06+SOC single point with band energies, 2 runs (10 atoms, 45 k-points, light settings): 45 s (bands at 14 k-points) and 57 s (bands at 18 k-points) on 16 vCPUs (Intel Xeon).", "BoltzTraP2, band interpolation and Boltzmann transport (10 atoms, 10 bands, 148 irreducible k-points): 10 s on 4 vCPUs (AMD EPYC).", "BoltzTraP2, band interpolation and search for valleys (10 atoms, 10 bands, 148 irreducible k-points): 8 s on 4 vCPUs (AMD EPYC).", "Together these used 41 vCPU-minutes."]}}